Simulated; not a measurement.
{"material": "amorphous SiO₂/largely crystalline HfO₂ with an oxide layer of 50% Ba and 50% Bi", "family": "dipole layers between amorphous silica and largely crystalline hafnia", "design": {"dopant": "Ba", "codopant": "Bi", "share": 50}, "added_cations_1e14_per_cm2": {"Ba": 3.63, "Bi": 3.63}, "method": "Learned potentials made this structure. NEP89 quenched the two films, and PET-MAD relaxed them, and then, with every mass set to 25 u, melted the middle of the stack at 5000 K, held it at 3200 K for 4.5 ps, cooled it to 1400 K in 9 ps and then to 100 K, and relaxed it. r²SCAN at 500 eV (PAW, Γ point, dipole correction) then relaxed it for up to 12 steps, towards 0.12 eV/Å. Atoms tagged 0 stayed where the potentials put them, and those tagged 2 moved as one body. The undoped stacks' and crystalline oxides' values were calculated beforehand in the DFT code, with the same PAW files. A threshold shift is the vacuum step of a blank, which is the same stack with a layer of HfO₂, less this stack's.", "check_against_measurements": "This method missed its check: for six elements, differences between mean shifts were 0.32 V off, where 0.25 was allowed and predicting no change gives 0.44. That supports a large change's direction, and not its size. The other quantities are unchecked. No measured shift was compared for Ba. No measured shift was compared for Bi.", "limits": "There is no silicon channel, gate metal or fixed charge, and the layer was put at the interface by hand. The potentials have no explicit long-range electrostatics. PET-MAD's energies favour large dipoles more than r²SCAN's do, so it probably exaggerates differences between layers. The slab's free faces can set its gap. The melt's height is fixed by an assumed volume for each oxide, which the added thickness mostly repeats.", "note": "This is one small glass. Its step scatters from glass to glass by 0.6 to 1.2 V, depending on the layer, so only the mean of many is a prediction. A state's shares are as the DFT code divides it among the atoms, and another division would give other shares.", "zero_of_the_shifts": "The blank only adds HfO₂ to HfO₂, which should shift nothing, yet its vacuum step lies 0.26 ± 0.05 V from that of the stack with no layer, for an unknown cause. So the zero of these shifts is unsure by about that much, and those from the blank were mostly more negative than the measured ones.", "threshold_shift_of_all_cells_V": {"mean": -1.156, "standard_error": 0.077, "cells": 127, "mean_from_the_stack_with_no_layer": -0.893}, "r2SCAN": {"vacuum_step_hafnia_less_silica_eV": -0.964, "slab_gap_eV": 3.403, "highest_filled_state_shares": {"Si": 0.0, "O": 0.76, "Hf": 0.04, "Bi": 0.19, "Ba": 0.0}, "lowest_empty_state_shares": {"Si": 0.02, "O": 0.47, "Hf": 0.04, "Bi": 0.45, "Ba": 0.02}, "threshold_shift_V": -1.057, "largest_force_left_eV_per_angstrom": 0.118, "dopants": {"Ba": {"effective_coordination_number": 6.12, "oxygen_bond_angstrom": 2.726, "share_of_its_oxygens_on_Si": 0.47, "share_of_its_oxygens_on_Hf": 0.47}, "Bi": {"effective_coordination_number": 4.2, "oxygen_bond_angstrom": 2.232, "share_of_its_oxygens_on_Si": 0.19, "share_of_its_oxygens_on_Hf": 0.75}}, "Si_O_Si_bridges": 45, "oxygens_on_one_Si": 6, "O_O_bonds": 0}, "structure_from_the_learned_potentials": {"cell_angstrom": [10.5, 10.5, 29.0], "elements": "Si O O Si O O Si O O O O O O O O O O O Si Si O Si O O O O Si Si O O Si O O Si Si O Si O Si Si O O O O Si Si O O O O O O O Si Si O O O Si Si Si O O Si O O O Si O O O Si O Hf Hf O Hf O O O Hf O O Hf O O O O O O Hf Hf Hf O O O O Hf O Hf Hf O O Hf Hf O O Hf O Hf Hf O Hf O Hf O Hf O O O O O Hf O O Hf O O O Hf O O O O O O O O O O O Hf O Hf O Bi Bi O O Ba O O Ba O Bi O O Bi O Ba O Ba", "tags": "110110010111001001101111011001000100010100000111100100100011011010001010111222122112212221121211222211121221122221121111221122121121211221221112111111111111111111", "positions_angstrom": [[7.38, 4.22, 12.798], [3.304, 6.471, 9.719], [6.627, 9.704, 5.186], [9.299, 2.318, 11.598], [6.444, 1.479, 13.895], [6.718, 4.893, 7.38], [4.509, 2.993, 8.093], [5.871, 2.976, 8.997], [7.6, 8.615, 7.478], [0.002, 1.354, 12.083], [7.75, 4.732, 9.855], [5.391, 0.722, 11.561], [5.556, 5.339, 5.043], [1.045, 4.351, 5.704], [6.446, 9.484, 9.901], [8.348, 3.036, 8.044], [1.243, 9.675, 5.317], [8.861, 3.555, 12.619], [2.503, 5.603, 10.891], [0.204, 8.68, 6.094], [6.241, 3.274, 12.095], [6.499, 1.643, 12.273], [2.367, 0.349, 12.137], [3.998, 9.876, 9.706], [4.457, 6.346, 7.163], [7.946, 1.413, 11.54], [5.149, 9.725, 10.871], [7.862, 9.688, 6.263], [9.864, 2.401, 6.007], [1.319, 4.79, 10.119], [4.021, 10.445, 8.203], [7.293, 3.114, 5.595], [2.915, 6.08, 5.07], [0.871, 3.314, 9.659], [3.371, 5.82, 8.225], [4.822, 3.277, 6.514], [7.117, 3.914, 8.624], [8.972, 9.606, 9.452], [1.555, 5.878, 5.959], [8.144, 6.037, 10.717], [3.652, 4.265, 8.643], [3.831, 10.454, 5.083], [1.917, 5.953, 7.541], [3.85, 1.557, 8.292], [6.113, 4.17, 6.042], [1.295, 0.906, 11.127], [7.709, 7.286, 9.822], [1.733, 6.648, 11.905], [7.274, 5.721, 12.106], [1.891, 1.73, 5.936], [5.171, 9.845, 7.221], [3.45, 4.784, 11.88], [8.015, 0.734, 6.752], [0.844, 2.901, 6.44], [0.253, 7.362, 11.683], [9.223, 9.119, 5.585], [2.683, 10.059, 7.367], [0.941, 3.118, 8.054], [0.048, 9.298, 9.26], [7.64, 8.758, 9.122], [2.395, 0.167, 5.881], [9.625, 6.205, 11.319], [4.839, 8.638, 11.999], [8.362, 2.306, 6.573], [1.86, 2.318, 10.493], [4.749, 7.971, 5.164], [0.517, 7.113, 5.702], [4.431, 6.442, 5.549], [0.456, 8.103, 10.246], [0.293, 8.938, 7.701], [9.872, 2.992, 10.236], [5.069, 9.499, 5.622], [2.134, 5.215, 16.908], [6.002, 2.227, 19.71], [9.2, 0.3, 18.655], [3.713, 9.081, 22.137], [4.831, 7.332, 22.426], [6.196, 0.33, 23.899], [2.115, 6.994, 19.257], [3.712, 5.586, 22.138], [4.828, 0.331, 22.424], [7.127, 4.188, 19.1], [2.118, 2.331, 17.482], [7.494, 9.075, 23.527], [3.713, 2.084, 22.136], [4.478, 5.584, 18.109], [8.964, 5.578, 22.138], [6.24, 2.076, 21.94], [8.638, 0.325, 23.949], [7.154, 6.973, 19.179], [9.004, 7.467, 18.637], [2.246, 9.08, 23.531], [0.972, 5.497, 19.837], [3.389, 3.833, 23.95], [4.939, 3.829, 20.382], [2.256, 3.928, 19.512], [8.638, 3.824, 23.948], [4.828, 3.834, 22.424], [8.643, 7.327, 23.955], [7.491, 2.075, 23.525], [0.412, 1.972, 16.347], [4.909, 7.401, 20.333], [2.335, 0.388, 19.684], [2.243, 2.082, 23.526], [2.92, 7.054, 17.209], [0.947, 3.832, 23.9], [8.965, 9.075, 22.137], [1.396, 9.024, 19.692], [0.949, 3.063, 14.855], [10.082, 7.327, 22.429], [10.078, 3.827, 22.425], [0.994, 9.07, 21.947], [7.494, 5.576, 23.527], [4.422, 10.243, 15.374], [6.076, 8.954, 19.722], [3.395, 7.334, 23.957], [1.36, 2.101, 19.84], [4.314, 7.389, 15.697], [9.344, 0.5, 16.634], [8.926, 7.566, 16.664], [6.242, 9.073, 21.943], [6.201, 7.327, 23.9], [3.491, 3.842, 17.494], [10.235, 3.746, 20.326], [6.197, 3.83, 23.898], [2.243, 5.582, 23.53], [10.467, 9.08, 18.248], [0.99, 2.075, 21.942], [4.395, 3.512, 15.612], [8.977, 3.636, 18.619], [6.241, 5.577, 21.942], [0.838, 0.098, 9.797], [0.991, 5.576, 21.944], [10.366, 0.267, 20.319], [10.398, 2.033, 18.47], [3.389, 0.333, 23.949], [8.963, 2.074, 22.134], [2.696, 8.926, 18.054], [0.952, 7.326, 23.905], [0.948, 0.332, 23.9], [7.998, 9.312, 19.239], [5.729, 5.603, 19.678], [5.348, 0.326, 20.212], [10.079, 0.326, 22.425], [7.851, 1.762, 19.03], [3.36, 0.299, 17.28], [10.292, 9.056, 15.763], [5.46, 9.182, 17.842], [10.307, 7.387, 20.306], [2.981, 2.636, 13.373], [0.015, 8.162, 13.028], [4.935, 2.402, 18.068], [2.583, 9.0, 13.722], [9.884, 5.542, 18.487], [6.379, 2.791, 15.608], [1.441, 7.616, 15.938], [6.979, 4.472, 14.344], [5.848, 8.84, 15.848], [1.498, 0.224, 15.929], [4.926, 6.342, 13.167], [9.257, 3.43, 16.677], [10.406, 5.404, 15.371]]}, "structure_after_r2SCAN": {"cell_angstrom": [10.5, 10.5, 29.0], "elements": "Si O O Si O O Si O O O O O O O O O O O Si Si O Si O O O O Si Si O O Si O O Si Si O Si O Si Si O O O O Si Si O O O O O O O Si Si O O O Si Si Si O O Si O O O Si O O O Si O Hf Hf O Hf O O O Hf O O Hf O O O O O O Hf Hf Hf O O O O Hf O Hf Hf O O Hf Hf O O Hf O Hf Hf O Hf O Hf O Hf O O O O O Hf O O Hf O O O Hf O O O O O O O O O O O Hf O Hf O Bi Bi O O Ba O O Ba O Bi O O Bi O Ba O Ba", "tags": "110110010111001001101111011001000100010100000111100100100011011010001010111222122112212221121211222211121221122221121111221122121121211221221112111111111111111111", "positions_angstrom": [[7.49, 4.293, 12.722], [3.327, 6.51, 9.699], [6.627, 9.704, 5.186], [9.329, 2.368, 11.481], [6.751, 1.456, 13.756], [6.718, 4.893, 7.38], [4.509, 2.993, 8.093], [5.87, 2.976, 8.992], [7.6, 8.615, 7.478], [-0.024, 1.339, 11.958], [7.723, 4.74, 9.843], [5.407, 0.836, 11.503], [5.556, 5.339, 5.043], [1.045, 4.351, 5.704], [6.512, 9.695, 9.815], [8.348, 3.036, 8.044], [1.243, 9.675, 5.317], [8.937, 3.592, 12.518], [2.548, 5.626, 10.869], [0.204, 8.68, 6.094], [6.299, 3.347, 12.096], [6.593, 1.707, 12.164], [2.358, 0.314, 11.892], [4.029, 9.867, 9.7], [4.457, 6.346, 7.163], [7.96, 1.522, 11.3], [5.234, 9.81, 10.828], [7.862, 9.688, 6.263], [9.864, 2.401, 6.007], [1.363, 4.858, 10.056], [4.021, 10.445, 8.203], [7.293, 3.114, 5.595], [2.915, 6.08, 5.07], [0.906, 3.39, 9.63], [3.371, 5.82, 8.225], [4.822, 3.277, 6.514], [7.117, 3.914, 8.624], [9.014, 9.442, 9.532], [1.555, 5.878, 5.959], [8.078, 6.103, 10.612], [3.652, 4.265, 8.643], [3.831, 10.454, 5.083], [1.917, 5.953, 7.541], [3.85, 1.557, 8.292], [6.113, 4.17, 6.042], [1.266, 0.959, 10.981], [7.449, 7.302, 9.775], [1.677, 6.605, 11.878], [7.366, 5.799, 12.066], [1.891, 1.73, 5.936], [5.171, 9.845, 7.221], [3.506, 4.81, 11.826], [8.015, 0.734, 6.752], [0.844, 2.901, 6.44], [0.25, 7.367, 11.524], [9.223, 9.119, 5.585], [2.683, 10.059, 7.367], [0.941, 3.118, 8.054], [0.09, 9.34, 9.237], [7.611, 8.774, 9.111], [2.395, 0.167, 5.881], [9.63, 6.32, 10.948], [5.048, 8.717, 11.968], [8.362, 2.306, 6.573], [1.882, 2.386, 10.455], [4.749, 7.971, 5.164], [0.517, 7.113, 5.702], [4.431, 6.442, 5.549], [0.714, 8.27, 10.26], [0.293, 8.938, 7.701], [9.906, 3.089, 10.164], [5.069, 9.499, 5.622], [2.364, 5.516, 16.109], [6.108, 2.541, 19.087], [9.271, 0.609, 17.986], [3.809, 9.418, 21.455], [4.926, 7.67, 21.744], [6.291, 0.667, 23.216], [2.183, 7.304, 18.614], [3.807, 5.923, 21.455], [4.924, 0.668, 21.741], [7.194, 4.502, 18.382], [2.186, 2.671, 16.907], [7.59, 9.412, 22.844], [3.809, 2.42, 21.453], [4.557, 5.925, 17.5], [9.059, 5.916, 21.456], [6.335, 2.412, 21.258], [8.734, 0.662, 23.266], [7.224, 7.306, 18.416], [9.084, 7.799, 17.941], [2.341, 9.417, 22.848], [1.008, 5.841, 19.186], [3.485, 4.17, 23.268], [5.032, 4.164, 19.699], [2.326, 4.304, 18.856], [8.734, 4.161, 23.265], [4.924, 4.171, 21.741], [8.738, 7.664, 23.272], [7.586, 2.412, 22.842], [0.492, 2.254, 15.716], [5.02, 7.755, 19.64], [2.407, 0.732, 19.048], [2.338, 2.419, 22.844], [3.036, 7.378, 16.661], [1.042, 4.169, 23.217], [9.06, 9.412, 21.455], [1.471, 9.378, 19.045], [1.067, 3.326, 14.246], [10.178, 7.664, 21.747], [10.174, 4.164, 21.742], [1.089, 9.407, 21.264], [7.589, 5.913, 22.844], [4.386, 10.644, 14.682], [6.17, 9.309, 18.991], [3.49, 7.671, 23.274], [1.437, 2.441, 19.154], [4.45, 7.831, 15.228], [9.398, 0.81, 15.982], [8.989, 7.926, 15.981], [6.337, 9.41, 21.26], [6.297, 7.664, 23.218], [3.572, 4.173, 16.945], [10.311, 4.086, 19.649], [6.292, 4.167, 23.216], [2.338, 5.919, 22.847], [10.569, 9.41, 17.584], [1.085, 2.412, 21.26], [4.61, 3.796, 15.123], [9.058, 3.963, 17.942], [6.336, 5.914, 21.259], [0.758, 0.254, 9.612], [1.086, 5.913, 21.262], [10.455, 0.592, 19.645], [10.452, 2.348, 17.823], [3.484, 0.67, 23.266], [9.058, 2.411, 21.452], [2.89, 9.256, 17.507], [1.047, 7.663, 23.223], [1.043, 0.669, 23.217], [8.122, 9.616, 18.649], [5.848, 5.948, 19.023], [5.428, 0.652, 19.554], [10.174, 0.663, 21.742], [7.916, 2.079, 18.337], [3.446, 0.627, 16.664], [10.378, 9.344, 15.094], [5.729, 9.737, 17.094], [10.374, 7.702, 19.63], [3.206, 2.493, 13.104], [-0.16, 8.048, 12.89], [5.023, 2.671, 17.453], [2.749, 8.909, 13.263], [9.966, 5.87, 17.783], [6.546, 2.883, 15.454], [1.516, 7.926, 15.449], [7.163, 4.594, 14.26], [5.952, 9.366, 15.044], [1.612, 0.562, 15.338], [4.982, 6.03, 13.451], [9.319, 3.711, 16.027], [10.544, 5.688, 14.722]]}, "run_times": ["melt and quench of 2 cells with the learned potential PET-MAD, 64 runs (162 atoms): 2,281 to 5,493 s each on 4 vCPUs (AMD EPYC, Intel Xeon).", "r²SCAN relaxation, 128 runs (162 atoms): 98 to 1,058 s each on 16 vCPUs (AMD EPYC, Intel Xeon).", "HSE06 single point, 4 runs (162 atoms): 398 to 1,083 s each on 16 vCPUs (AMD EPYC, Intel Xeon)."]}